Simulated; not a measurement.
{"material": "amorphous Sc₀.₈Y₀.₂O₁.₅ on GaN", "family": "amorphous insulators on GaN and silicon carbide", "design": {"channel": "GaN", "host": "Sc", "guest": "Y", "share": 0.2, "nitrogen": 0}, "what": "one periodic stack of amorphous Sc₀.₈Y₀.₂O₁.₅ and GaN(0001), with two interfaces", "formula": "Ga120Sc35Y9H18N120O75", "method": "Quenched from the melt with the learned potential PET-MAD, and partly relaxed in r²SCAN with the channel's inner planes held. The barriers use this stack's line-up, HSE06 edges for the channel, and dielectric-dependent PBE0 edges for the vibrating glass. The channel is two mirrored halves, whose backs are capped with hydrogen and face each other across a gap.", "check_against_measurements": {"summary": "Barriers for holes were compared with 18 photoemission values from three groups, mostly of simple oxides on GaN. A change of insulator within one group's values was 0.63 eV off, against 1.03 eV for predicting no change, but among the metal oxides alone it was hardly better than predicting no change. Barriers for electrons failed the same check (1.6 eV off, no better than no change), and oxynitrides, the interface's own dipole and the other properties are unchecked.", "properties": {"barrier for holes": {"bar": "missed, with an error in a change of 0.63 eV, where 0.5 was allowed and predicting no change gives 1.03", "least_change_taken_as_resolved": "0.65 eV"}}, "failed": {"barrier for electrons": "an error in a change of 1.63 eV, against a bar of 0.50 and 1.60 for predicting no change"}}, "known_limit": "Against 12 measured cases on GaN and SiC, ten of this method's conduction edges were within about 0.8 eV, as often high as low. MgO's was about 3 eV too low, and that of an oxide of Al and Ti 1.5 eV too high. So a change in the barrier for electrons between insulators was no better than predicting none.", "caveats": ["By our own rule, a cell is partly crystallised if its cations' strongest Bragg peak is over half a perfect crystal's. Glassy ones have 0.15 to 0.4 of it, and some lie between.", "The hybrid's gaps of these glasses can miss those of real films by about 2 eV either way. Silica's is 9.9 eV against a measured 8.9 (Afanas'ev and Stesmans, 2000), and MgO's barriers on GaN are 2.3 eV for holes and 0.1 for electrons, against a measured 1.2 and 2.8 (Supardan and colleagues, 2019)."], "quench_ps": 13.8, "partly_crystallised": false, "strongest_bragg_peak_of_the_cations": 0.353, "barriers_ev": {"electrons": 1.614, "holes": 1.186}, "r2scan_gap_at_one_k_point_ev": 2.184, "largest_force_left_ev_angstrom": 0.054, "structure_from_learned_potential": {"lattice_angstrom": [[9.567, 5.524, 0.0], [-9.567, 5.524, 0.0], [0.0, 0.0, 46.686]], "sites_fractional": [["Ga", 0.9974, 0.4979, 0.602], ["Ga", 0.1655, 0.8328, 0.6019], ["Ga", 0.0004, 0.0002, 0.5998], ["Ga", 0.1679, 0.3323, 0.6026], ["Ga", 0.3333, 0.6658, 0.5936], ["Ga", 0.3342, 0.1673, 0.6011], ["Ga", 0.5014, 0.4993, 0.5994], ["Ga", 0.6687, 0.833, 0.6025], ["Ga", 0.502, 0.9991, 0.6022], ["Ga", 0.6637, 0.3308, 0.6007], ["Ga", 0.8375, 0.6662, 0.6012], ["Ga", 0.8314, 0.1635, 0.601], ["N", 0.1652, 0.6653, 0.5877], ["N", 0.3344, 0.998, 0.588], ["N", 0.1691, 0.1685, 0.5868], ["N", 0.3325, 0.4984, 0.5869], ["N", 0.5019, 0.8326, 0.5875], ["N", 0.4991, 0.3323, 0.5866], ["N", 0.6693, 0.6682, 0.5875], ["N", 0.8313, 0.9975, 0.5872], ["N", 0.666, 0.1641, 0.5869], ["N", 0.8318, 0.4977, 0.5871], ["N", 0.0008, 0.833, 0.5868], ["N", 0.001, 0.3327, 0.5881], ["Ga", 0.1643, 0.6665, 0.5449], ["Ga", 0.3336, 0.9999, 0.546], ["Ga", 0.1673, 0.1671, 0.5454], ["Ga", 0.3327, 0.4976, 0.5445], ["Ga", 0.5026, 0.8356, 0.5449], ["Ga", 0.5, 0.3325, 0.5451], ["Ga", 0.6679, 0.6676, 0.5457], ["Ga", 0.8331, 0.9998, 0.5455], ["Ga", 0.6669, 0.1666, 0.5455], ["Ga", 0.8327, 0.4996, 0.5455], ["Ga", 0.9998, 0.8332, 0.5454], ["Ga", 0.0002, 0.3331, 0.5461], ["N", 0.0, 0.5, 0.5317], ["N", 0.1667, 0.8333, 0.5317], ["N", 0.0, 0.0, 0.5317], ["N", 0.1667, 0.3333, 0.5317], ["N", 0.3333, 0.6667, 0.5317], ["N", 0.3333, 0.1667, 0.5317], ["N", 0.5, 0.5, 0.5317], ["N", 0.6667, 0.8333, 0.5317], ["N", 0.5, 0.0, 0.5317], ["N", 0.6667, 0.3333, 0.5317], ["N", 0.8333, 0.6667, 0.5317], ["N", 0.8333, 0.1667, 0.5317], ["Ga", 0.0, 0.5, 0.4897], ["Ga", 0.1667, 0.8333, 0.4897], ["Ga", 0.0, 0.0, 0.4897], ["Ga", 0.1667, 0.3333, 0.4897], ["Ga", 0.3333, 0.6667, 0.4897], ["Ga", 0.3333, 0.1667, 0.4897], ["Ga", 0.5, 0.5, 0.4897], ["Ga", 0.6667, 0.8333, 0.4897], ["Ga", 0.5, 0.0, 0.4897], ["Ga", 0.6667, 0.3333, 0.4897], ["Ga", 0.8333, 0.6667, 0.4897], ["Ga", 0.8333, 0.1667, 0.4897], ["N", 0.1667, 0.6667, 0.476], ["N", 0.3333, 1.0, 0.476], ["N", 0.1667, 0.1667, 0.476], ["N", 0.3333, 0.5, 0.476], ["N", 0.5, 0.8333, 0.476], ["N", 0.5, 0.3333, 0.476], ["N", 0.6667, 0.6667, 0.476], ["N", 0.8333, 1.0, 0.476], ["N", 0.6667, 0.1667, 0.476], ["N", 0.8333, 0.5, 0.476], ["N", 0.0, 0.8333, 0.476], ["N", 1.0, 0.3333, 0.476], ["Ga", 0.1667, 0.6667, 0.4341], ["Ga", 0.3333, 1.0, 0.4341], ["Ga", 0.1667, 0.1667, 0.4341], ["Ga", 0.3333, 0.5, 0.4341], ["Ga", 0.5, 0.8333, 0.4341], ["Ga", 0.5, 0.3333, 0.4341], ["Ga", 0.6667, 0.6667, 0.4341], ["Ga", 0.8333, 1.0, 0.4341], ["Ga", 0.6667, 0.1667, 0.4341], ["Ga", 0.8333, 0.5, 0.4341], ["Ga", 0.0, 0.8333, 0.4341], ["Ga", 1.0, 0.3333, 0.4341], ["N", 0.0, 0.5, 0.4204], ["N", 0.1667, 0.8333, 0.4204], ["N", 0.0, 0.0, 0.4204], ["N", 0.1667, 0.3333, 0.4204], ["N", 0.3333, 0.6667, 0.4204], ["N", 0.3333, 0.1667, 0.4204], ["N", 0.5, 0.5, 0.4204], ["N", 0.6667, 0.8333, 0.4204], ["N", 0.5, 0.0, 0.4204], ["N", 0.6667, 0.3333, 0.4204], ["N", 0.8333, 0.6667, 0.4204], ["N", 0.8333, 0.1667, 0.4204], ["Ga", 0.0, 0.5, 0.3785], ["Ga", 0.1667, 0.8333, 0.3785], ["Ga", 0.0, 0.0, 0.3785], ["Ga", 0.1667, 0.3333, 0.3785], ["Ga", 0.3333, 0.6667, 0.3785], ["Ga", 0.3333, 0.1667, 0.3785], ["Ga", 0.5, 0.5, 0.3785], ["Ga", 0.6667, 0.8333, 0.3785], ["Ga", 0.5, 0.0, 0.3785], ["Ga", 0.6667, 0.3333, 0.3785], ["Ga", 0.8333, 0.6667, 0.3785], ["Ga", 0.8333, 0.1667, 0.3785], ["N", 0.1667, 0.6667, 0.3648], ["N", 0.3333, 1.0, 0.3648], ["N", 0.1667, 0.1667, 0.3648], ["N", 0.3333, 0.5, 0.3648], ["N", 0.5, 0.8333, 0.3648], ["N", 0.5, 0.3333, 0.3648], ["N", 0.6667, 0.6667, 0.3648], ["N", 0.8333, 1.0, 0.3648], ["N", 0.6667, 0.1667, 0.3648], ["N", 0.8333, 0.5, 0.3648], ["N", 0.0, 0.8333, 0.3648], ["N", 1.0, 0.3333, 0.3648], ["H", 0.3333, 1.0, 0.3429], ["H", 0.1667, 0.1667, 0.3429], ["H", 0.3333, 0.5, 0.3429], ["H", 0.5, 0.8333, 0.3429], ["H", 0.6667, 0.6667, 0.3429], ["H", 0.6667, 0.1667, 0.3429], ["H", 0.8333, 0.5, 0.3429], ["H", 0.0, 0.8333, 0.3429], ["H", 1.0, 0.3333, 0.3429], ["Ga", 0.0004, 0.5044, 0.9997], ["Ga", 0.1617, 0.8322, 0.0008], ["Ga", 0.9984, 0.0016, 0.0002], ["Ga", 0.1634, 0.3372, 0.0001], ["Ga", 0.3321, 0.6704, 0.9979], ["Ga", 0.3314, 0.1773, 0.001], ["Ga", 0.5023, 0.5043, 0.9968], ["Ga", 0.6649, 0.8378, 0.9998], ["Ga", 0.4994, 0.0024, 0.0007], ["Ga", 0.6666, 0.3373, 0.0001], ["Ga", 0.8313, 0.6695, 0.9995], ["Ga", 0.8324, 0.1706, 0.0012], ["N", 0.1672, 0.6693, 0.0139], ["N", 0.3304, 0.0049, 0.0125], ["N", 0.1624, 0.1702, 0.0142], ["N", 0.3351, 0.5042, 0.012], ["N", 0.4969, 0.835, 0.0138], ["N", 0.5012, 0.3397, 0.0136], ["N", 0.664, 0.6695, 0.0127], ["N", 0.8321, 0.0034, 0.0141], ["N", 0.6651, 0.1697, 0.014], ["N", 0.8336, 0.5037, 0.0134], ["N", 0.9973, 0.8344, 0.0142], ["N", 0.9984, 0.3371, 0.0142], ["Ga", 0.1672, 0.6667, 0.0555], ["Ga", 0.3329, 0.0006, 0.0552], ["Ga", 0.1657, 0.167, 0.0558], ["Ga", 0.3345, 0.5011, 0.0545], ["Ga", 0.4994, 0.833, 0.0554], ["Ga", 0.5006, 0.335, 0.0554], ["Ga", 0.6659, 0.6666, 0.0549], ["Ga", 0.8331, 0.0002, 0.0556], ["Ga", 0.6666, 0.1672, 0.0557], ["Ga", 0.8339, 0.5007, 0.0553], ["Ga", 0.9994, 0.8332, 0.0557], ["Ga", 0.0001, 0.334, 0.0557], ["N", 0.0, 0.5, 0.0693], ["N", 0.1667, 0.8333, 0.0693], ["N", 0.0, 0.0, 0.0693], ["N", 0.1667, 0.3333, 0.0693], ["N", 0.3333, 0.6667, 0.0693], ["N", 0.3333, 0.1667, 0.0693], ["N", 0.5, 0.5, 0.0693], ["N", 0.6667, 0.8333, 0.0693], ["N", 0.5, 0.0, 0.0693], ["N", 0.6667, 0.3333, 0.0693], ["N", 0.8333, 0.6667, 0.0693], ["N", 0.8333, 0.1667, 0.0693], ["Ga", 0.0, 0.5, 0.1113], ["Ga", 0.1667, 0.8333, 0.1113], ["Ga", 0.0, 0.0, 0.1113], ["Ga", 0.1667, 0.3333, 0.1113], ["Ga", 0.3333, 0.6667, 0.1113], ["Ga", 0.3333, 0.1667, 0.1113], ["Ga", 0.5, 0.5, 0.1113], ["Ga", 0.6667, 0.8333, 0.1113], ["Ga", 0.5, 0.0, 0.1113], ["Ga", 0.6667, 0.3333, 0.1113], ["Ga", 0.8333, 0.6667, 0.1113], ["Ga", 0.8333, 0.1667, 0.1113], ["N", 0.1667, 0.6667, 0.125], ["N", 0.3333, 1.0, 0.125], ["N", 0.1667, 0.1667, 0.125], ["N", 0.3333, 0.5, 0.125], ["N", 0.5, 0.8333, 0.125], ["N", 0.5, 0.3333, 0.125], ["N", 0.6667, 0.6667, 0.125], ["N", 0.8333, 1.0, 0.125], ["N", 0.6667, 0.1667, 0.125], ["N", 0.8333, 0.5, 0.125], ["N", 0.0, 0.8333, 0.125], ["N", 1.0, 0.3333, 0.125], ["Ga", 0.1667, 0.6667, 0.1669], ["Ga", 0.3333, 1.0, 0.1669], ["Ga", 0.1667, 0.1667, 0.1669], ["Ga", 0.3333, 0.5, 0.1669], ["Ga", 0.5, 0.8333, 0.1669], ["Ga", 0.5, 0.3333, 0.1669], ["Ga", 0.6667, 0.6667, 0.1669], ["Ga", 0.8333, 1.0, 0.1669], ["Ga", 0.6667, 0.1667, 0.1669], ["Ga", 0.8333, 0.5, 0.1669], ["Ga", 0.0, 0.8333, 0.1669], ["Ga", 1.0, 0.3333, 0.1669], ["N", 0.0, 0.5, 0.1806], ["N", 0.1667, 0.8333, 0.1806], ["N", 0.0, 0.0, 0.1806], ["N", 0.1667, 0.3333, 0.1806], ["N", 0.3333, 0.6667, 0.1806], ["N", 0.3333, 0.1667, 0.1806], ["N", 0.5, 0.5, 0.1806], ["N", 0.6667, 0.8333, 0.1806], ["N", 0.5, 0.0, 0.1806], ["N", 0.6667, 0.3333, 0.1806], ["N", 0.8333, 0.6667, 0.1806], ["N", 0.8333, 0.1667, 0.1806], ["Ga", 0.0, 0.5, 0.2225], ["Ga", 0.1667, 0.8333, 0.2225], ["Ga", 0.0, 0.0, 0.2225], ["Ga", 0.1667, 0.3333, 0.2225], ["Ga", 0.3333, 0.6667, 0.2225], ["Ga", 0.3333, 0.1667, 0.2225], ["Ga", 0.5, 0.5, 0.2225], ["Ga", 0.6667, 0.8333, 0.2225], ["Ga", 0.5, 0.0, 0.2225], ["Ga", 0.6667, 0.3333, 0.2225], ["Ga", 0.8333, 0.6667, 0.2225], ["Ga", 0.8333, 0.1667, 0.2225], ["N", 0.1667, 0.6667, 0.2362], ["N", 0.3333, 1.0, 0.2362], ["N", 0.1667, 0.1667, 0.2362], ["N", 0.3333, 0.5, 0.2362], ["N", 0.5, 0.8333, 0.2362], ["N", 0.5, 0.3333, 0.2362], ["N", 0.6667, 0.6667, 0.2362], ["N", 0.8333, 1.0, 0.2362], ["N", 0.6667, 0.1667, 0.2362], ["N", 0.8333, 0.5, 0.2362], ["N", 0.0, 0.8333, 0.2362], ["N", 1.0, 0.3333, 0.2362], ["H", 0.3333, 1.0, 0.2581], ["H", 0.1667, 0.1667, 0.2581], ["H", 0.3333, 0.5, 0.2581], ["H", 0.5, 0.8333, 0.2581], ["H", 0.6667, 0.6667, 0.2581], ["H", 0.6667, 0.1667, 0.2581], ["H", 0.8333, 0.5, 0.2581], ["H", 0.0, 0.8333, 0.2581], ["H", 1.0, 0.3333, 0.2581], ["O", 0.9692, 0.3281, 0.7918], ["Sc", 0.9251, 0.9441, 0.7185], ["Sc", 0.1627, 0.6697, 0.9337], ["O", 0.1445, 0.825, 0.6408], ["O", 0.6589, 0.1449, 0.6883], ["O", 0.1805, 0.6592, 0.7845], ["O", 0.8526, 0.0418, 0.6927], ["O", 0.9432, 0.3353, 0.8593], ["O", 0.8151, 0.3184, 0.9102], ["O", 0.0503, 0.3376, 0.7369], ["O", 0.707, 0.2487, 0.7407], ["Sc", 0.4063, 0.0179, 0.8812], ["O", 0.848, 0.8703, 0.9117], ["Y", 0.6791, 0.897, 0.7754], ["O", 0.0057, 0.7826, 0.7653], ["O", 0.145, 0.9819, 0.9099], ["O", 0.1052, 0.1639, 0.8553], ["O", 0.1005, 0.0788, 0.7432], ["O", 0.3345, 0.6931, 0.9585], ["Sc", 0.1037, 0.3261, 0.8778], ["Sc", 0.6609, 0.9742, 0.6695], ["O", 0.7584, 0.7963, 0.74], ["O", 0.1488, 0.8254, 0.9605], ["O", 0.98, 0.5018, 0.6408], ["Sc", 0.931, 0.5014, 0.886], ["Y", 0.471, 0.0559, 0.8136], ["O", 0.3318, 0.5029, 0.7035], ["Y", 0.6924, 0.5019, 0.9319], ["O", 0.3353, 0.8527, 0.911], ["Sc", 0.2704, 0.1036, 0.7165], ["O", 0.1169, 0.4968, 0.9048], ["O", 0.8123, 0.0174, 0.8647], ["O", 0.3204, 0.1983, 0.9615], ["Sc", 0.1498, 0.7374, 0.7506], ["O", 0.5092, 0.6692, 0.7767], ["O", 0.8351, 0.6645, 0.6407], ["Sc", 0.6588, 0.4083, 0.7172], ["Y", 0.3154, 0.0229, 0.9411], ["O", 0.8359, 0.1808, 0.9607], ["O", 0.5506, 0.8621, 0.7104], ["O", 0.3262, 0.0059, 0.6884], ["O", 0.3221, 0.0631, 0.8471], ["O", 0.4629, 0.2665, 0.7039], ["O", 0.6402, 0.2615, 0.8043], ["Sc", 0.1568, 0.9921, 0.6607], ["O", 0.1601, 0.346, 0.9602], ["O", 0.7212, 0.5639, 0.8091], ["O", 0.0108, 0.8632, 0.6927], ["O", 0.4939, 0.1588, 0.9115], ["Sc", 0.1417, 0.4748, 0.707], ["O", 0.9795, 0.9812, 0.9613], ["Sc", 0.4908, 0.1363, 0.6629], ["O", 0.6768, 0.0239, 0.9134], ["Sc", 0.8336, 0.0082, 0.9401], ["Sc", 0.9974, 0.3446, 0.9377], ["O", 0.6613, 0.8243, 0.6427], ["O", 0.5263, 0.7299, 0.9045], ["O", 0.5155, 0.9908, 0.6415], ["Sc", 0.759, 0.1553, 0.8763], ["O", 0.5576, 0.6672, 0.8511], ["O", 0.0221, 0.5081, 0.9605], ["Sc", 0.4419, 0.5799, 0.8159], ["Sc", 0.8498, 0.2116, 0.718], ["Sc", 0.1473, 0.9923, 0.7754], ["O", 0.5662, 0.0564, 0.8565], ["Y", 0.0733, 0.5123, 0.8194], ["O", 0.3124, 0.4003, 0.8969], ["O", 0.504, 0.4909, 0.956], ["O", 0.6086, 0.5614, 0.6952], ["O", 0.6481, 0.3018, 0.6397], ["O", 0.6621, 0.8647, 0.9609], ["O", 0.1723, 0.1616, 0.6868], ["O", 0.3395, 0.13, 0.7919], ["O", 0.1229, 0.6435, 0.7117], ["O", 0.2778, 0.9553, 0.7455], ["Sc", 0.9824, 0.8205, 0.9364], ["O", 0.9987, 0.1833, 0.9091], ["Sc", 0.8009, 0.6935, 0.7738], ["Y", 0.3632, 0.3683, 0.6721], ["O", 0.8242, 0.8505, 0.798], ["Sc", 0.3183, 0.3541, 0.9395], ["Sc", 0.5734, 0.3895, 0.7923], ["O", 0.9942, 0.6639, 0.9141], ["Sc", 0.3889, 0.5869, 0.8796], ["O", 0.6438, 0.4943, 0.7542], ["Sc", 0.0107, 0.1753, 0.6623], ["Sc", 0.0167, 0.0153, 0.8868], ["Sc", 0.8162, 0.6396, 0.8478], ["Sc", 0.2648, 0.1899, 0.8277], ["O", 0.8304, 0.1561, 0.6407], ["O", 0.843, 0.0913, 0.7518], ["O", 0.5492, 0.001, 0.7734], ["Sc", 0.7631, 0.2086, 0.7828], ["O", 0.1823, 0.335, 0.6418], ["Y", 0.5045, 0.0206, 0.7285], ["O", 0.7713, 0.0605, 0.8081], ["O", 0.4996, 0.0118, 0.9607], ["O", 0.3412, 0.1632, 0.6408], ["Y", 0.9967, 0.6661, 0.6733], ["Sc", 0.7033, 0.8253, 0.88], ["Sc", 0.9041, 0.0078, 0.827], ["O", 0.0877, 0.1097, 0.8005], ["O", 0.2639, 0.526, 0.8418], ["Sc", 0.6702, 0.6546, 0.6576], ["O", 0.6695, 0.3385, 0.9605], ["O", 0.9791, 0.3248, 0.6843], ["Sc", 0.0326, 0.2139, 0.7688], ["O", 0.411, 0.3877, 0.814], ["O", 0.0164, 0.0223, 0.6386], ["O", 0.5027, 0.5054, 0.6385], ["O", 0.7488, 0.5301, 0.8842], ["O", 0.8915, 0.8455, 0.8561], ["Sc", 0.4991, 0.843, 0.9355], ["Y", 0.5277, 0.6529, 0.7269], ["Sc", 0.8234, 0.3348, 0.6606], ["O", 0.824, 0.6666, 0.9599], ["O", 0.819, 0.4656, 0.6912], ["O", 0.9708, 0.598, 0.8462], ["Sc", 0.6593, 0.1788, 0.9372]]}, "structure_after_r2scan": {"lattice_angstrom": [[9.567, 5.524, 0.0], [-9.567, 5.524, 0.0], [0.0, 0.0, 46.686]], "sites_fractional": [["Ga", 0.9976, 0.4961, 0.6022], ["Ga", 0.1656, 0.8308, 0.602], ["Ga", 0.0006, 0.9986, 0.6], ["Ga", 0.1685, 0.3308, 0.603], ["Ga", 0.3335, 0.6646, 0.5941], ["Ga", 0.3345, 0.1654, 0.6014], ["Ga", 0.5014, 0.4974, 0.5998], ["Ga", 0.6689, 0.8307, 0.6027], ["Ga", 0.5023, 0.9971, 0.6024], ["Ga", 0.6638, 0.3288, 0.6012], ["Ga", 0.8379, 0.6642, 0.6017], ["Ga", 0.8317, 0.1617, 0.6013], ["N", 0.1653, 0.6636, 0.5877], ["N", 0.3348, 0.9966, 0.5882], ["N", 0.1695, 0.167, 0.587], ["N", 0.333, 0.4972, 0.5871], ["N", 0.5026, 0.831, 0.5877], ["N", 0.4995, 0.3307, 0.5869], ["N", 0.6696, 0.6661, 0.5877], ["N", 0.8315, 0.9957, 0.5873], ["N", 0.6664, 0.1627, 0.5871], ["N", 0.832, 0.4958, 0.5873], ["N", 0.0008, 0.8313, 0.587], ["N", 0.0015, 0.3309, 0.5883], ["Ga", 0.1643, 0.6664, 0.545], ["Ga", 0.3337, 0.9998, 0.5461], ["Ga", 0.1674, 0.167, 0.5456], ["Ga", 0.3327, 0.4974, 0.5447], ["Ga", 0.5026, 0.8354, 0.545], ["Ga", 0.5001, 0.3323, 0.5454], ["Ga", 0.668, 0.6674, 0.5459], ["Ga", 0.8331, 0.9997, 0.5456], ["Ga", 0.6669, 0.1665, 0.5457], ["Ga", 0.8326, 0.4994, 0.5458], ["Ga", 0.9997, 0.833, 0.5455], ["Ga", 0.0002, 0.3329, 0.5463], ["N", 0.0, 0.5, 0.5317], ["N", 0.1667, 0.8333, 0.5317], ["N", 0.0, 0.0, 0.5317], ["N", 0.1667, 0.3333, 0.5317], ["N", 0.3333, 0.6667, 0.5317], ["N", 0.3333, 0.1667, 0.5317], ["N", 0.5, 0.5, 0.5317], ["N", 0.6667, 0.8333, 0.5317], ["N", 0.5, 0.0, 0.5317], ["N", 0.6667, 0.3333, 0.5317], ["N", 0.8333, 0.6667, 0.5317], ["N", 0.8333, 0.1667, 0.5317], ["Ga", 0.0, 0.5, 0.4897], ["Ga", 0.1667, 0.8333, 0.4897], ["Ga", 0.0, 0.0, 0.4897], ["Ga", 0.1667, 0.3333, 0.4897], ["Ga", 0.3333, 0.6667, 0.4897], ["Ga", 0.3333, 0.1667, 0.4897], ["Ga", 0.5, 0.5, 0.4897], ["Ga", 0.6667, 0.8333, 0.4897], ["Ga", 0.5, 0.0, 0.4897], ["Ga", 0.6667, 0.3333, 0.4897], ["Ga", 0.8333, 0.6667, 0.4897], ["Ga", 0.8333, 0.1667, 0.4897], ["N", 0.1667, 0.6667, 0.476], ["N", 0.3333, 1.0, 0.476], ["N", 0.1667, 0.1667, 0.476], ["N", 0.3333, 0.5, 0.476], ["N", 0.5, 0.8333, 0.476], ["N", 0.5, 0.3333, 0.476], ["N", 0.6667, 0.6667, 0.476], ["N", 0.8333, 1.0, 0.476], ["N", 0.6667, 0.1667, 0.476], ["N", 0.8333, 0.5, 0.476], ["N", 0.0, 0.8333, 0.476], ["N", 1.0, 0.3333, 0.476], ["Ga", 0.1667, 0.6667, 0.4341], ["Ga", 0.3333, 1.0, 0.4341], ["Ga", 0.1667, 0.1667, 0.4341], ["Ga", 0.3333, 0.5, 0.4341], ["Ga", 0.5, 0.8333, 0.4341], ["Ga", 0.5, 0.3333, 0.4341], ["Ga", 0.6667, 0.6667, 0.4341], ["Ga", 0.8333, 1.0, 0.4341], ["Ga", 0.6667, 0.1667, 0.4341], ["Ga", 0.8333, 0.5, 0.4341], ["Ga", 0.0, 0.8333, 0.4341], ["Ga", 1.0, 0.3333, 0.4341], ["N", 0.0, 0.5, 0.4204], ["N", 0.1667, 0.8333, 0.4204], ["N", 0.0, 0.0, 0.4204], ["N", 0.1667, 0.3333, 0.4204], ["N", 0.3333, 0.6667, 0.4204], ["N", 0.3333, 0.1667, 0.4204], ["N", 0.5, 0.5, 0.4204], ["N", 0.6667, 0.8333, 0.4204], ["N", 0.5, 0.0, 0.4204], ["N", 0.6667, 0.3333, 0.4204], ["N", 0.8333, 0.6667, 0.4204], ["N", 0.8333, 0.1667, 0.4204], ["Ga", 0.0, 0.5, 0.3785], ["Ga", 0.1667, 0.8333, 0.3785], ["Ga", 0.0, 0.0, 0.3785], ["Ga", 0.1667, 0.3333, 0.3785], ["Ga", 0.3333, 0.6667, 0.3785], ["Ga", 0.3333, 0.1667, 0.3785], ["Ga", 0.5, 0.5, 0.3785], ["Ga", 0.6667, 0.8333, 0.3785], ["Ga", 0.5, 0.0, 0.3785], ["Ga", 0.6667, 0.3333, 0.3785], ["Ga", 0.8333, 0.6667, 0.3785], ["Ga", 0.8333, 0.1667, 0.3785], ["N", 0.1667, 0.6667, 0.3648], ["N", 0.3333, 1.0, 0.3648], ["N", 0.1667, 0.1667, 0.3648], ["N", 0.3333, 0.5, 0.3648], ["N", 0.5, 0.8333, 0.3648], ["N", 0.5, 0.3333, 0.3648], ["N", 0.6667, 0.6667, 0.3648], ["N", 0.8333, 1.0, 0.3648], ["N", 0.6667, 0.1667, 0.3648], ["N", 0.8333, 0.5, 0.3648], ["N", 0.0, 0.8333, 0.3648], ["N", 1.0, 0.3333, 0.3648], ["H", 0.3333, 1.0, 0.3429], ["H", 0.1667, 0.1667, 0.3429], ["H", 0.3333, 0.5, 0.3429], ["H", 0.5, 0.8333, 0.3429], ["H", 0.6667, 0.6667, 0.3429], ["H", 0.6667, 0.1667, 0.3429], ["H", 0.8333, 0.5, 0.3429], ["H", 0.0, 0.8333, 0.3429], ["H", 1.0, 0.3333, 0.3429], ["Ga", 0.0017, 0.503, 0.9997], ["Ga", 0.1627, 0.8311, 0.0009], ["Ga", 0.9989, 0.0005, 0.0003], ["Ga", 0.1652, 0.3363, 0.9999], ["Ga", 0.3332, 0.6696, 0.9982], ["Ga", 0.3324, 0.1757, 0.0009], ["Ga", 0.5038, 0.5031, 0.9969], ["Ga", 0.6657, 0.8369, 0.0], ["Ga", 0.5004, 0.0016, 0.0006], ["Ga", 0.6678, 0.3365, 0.0], ["Ga", 0.8322, 0.6686, 0.0001], ["Ga", 0.834, 0.1697, 0.0011], ["N", 0.1681, 0.6684, 0.0139], ["N", 0.3314, 0.0038, 0.0126], ["N", 0.1636, 0.1693, 0.0141], ["N", 0.3366, 0.5032, 0.012], ["N", 0.498, 0.8345, 0.0139], ["N", 0.5023, 0.3386, 0.0136], ["N", 0.6648, 0.6687, 0.0129], ["N", 0.833, 0.0027, 0.0141], ["N", 0.6666, 0.169, 0.0138], ["N", 0.835, 0.5027, 0.0135], ["N", 0.9986, 0.8338, 0.0143], ["N", 0.0002, 0.3362, 0.0141], ["Ga", 0.1672, 0.6666, 0.0554], ["Ga", 0.333, 0.0005, 0.0552], ["Ga", 0.1658, 0.167, 0.0556], ["Ga", 0.3346, 0.501, 0.0545], ["Ga", 0.4994, 0.833, 0.0554], ["Ga", 0.5007, 0.3349, 0.0553], ["Ga", 0.6658, 0.6665, 0.055], ["Ga", 0.8332, 0.0002, 0.0556], ["Ga", 0.6668, 0.1671, 0.0556], ["Ga", 0.834, 0.5005, 0.0553], ["Ga", 0.9996, 0.8332, 0.0557], ["Ga", 0.0003, 0.3339, 0.0556], ["N", 0.0, 0.5, 0.0693], ["N", 0.1667, 0.8333, 0.0693], ["N", 0.0, 0.0, 0.0693], ["N", 0.1667, 0.3333, 0.0693], ["N", 0.3333, 0.6667, 0.0693], ["N", 0.3333, 0.1667, 0.0693], ["N", 0.5, 0.5, 0.0693], ["N", 0.6667, 0.8333, 0.0693], ["N", 0.5, 0.0, 0.0693], ["N", 0.6667, 0.3333, 0.0693], ["N", 0.8333, 0.6667, 0.0693], ["N", 0.8333, 0.1667, 0.0693], ["Ga", 0.0, 0.5, 0.1113], ["Ga", 0.1667, 0.8333, 0.1113], ["Ga", 0.0, 0.0, 0.1113], ["Ga", 0.1667, 0.3333, 0.1113], ["Ga", 0.3333, 0.6667, 0.1113], ["Ga", 0.3333, 0.1667, 0.1113], ["Ga", 0.5, 0.5, 0.1113], ["Ga", 0.6667, 0.8333, 0.1113], ["Ga", 0.5, 0.0, 0.1113], ["Ga", 0.6667, 0.3333, 0.1113], ["Ga", 0.8333, 0.6667, 0.1113], ["Ga", 0.8333, 0.1667, 0.1113], ["N", 0.1667, 0.6667, 0.125], ["N", 0.3333, 1.0, 0.125], ["N", 0.1667, 0.1667, 0.125], ["N", 0.3333, 0.5, 0.125], ["N", 0.5, 0.8333, 0.125], ["N", 0.5, 0.3333, 0.125], ["N", 0.6667, 0.6667, 0.125], ["N", 0.8333, 1.0, 0.125], ["N", 0.6667, 0.1667, 0.125], ["N", 0.8333, 0.5, 0.125], ["N", 0.0, 0.8333, 0.125], ["N", 1.0, 0.3333, 0.125], ["Ga", 0.1667, 0.6667, 0.1669], ["Ga", 0.3333, 1.0, 0.1669], ["Ga", 0.1667, 0.1667, 0.1669], ["Ga", 0.3333, 0.5, 0.1669], ["Ga", 0.5, 0.8333, 0.1669], ["Ga", 0.5, 0.3333, 0.1669], ["Ga", 0.6667, 0.6667, 0.1669], ["Ga", 0.8333, 1.0, 0.1669], ["Ga", 0.6667, 0.1667, 0.1669], ["Ga", 0.8333, 0.5, 0.1669], ["Ga", 0.0, 0.8333, 0.1669], ["Ga", 1.0, 0.3333, 0.1669], ["N", 0.0, 0.5, 0.1806], ["N", 0.1667, 0.8333, 0.1806], ["N", 0.0, 0.0, 0.1806], ["N", 0.1667, 0.3333, 0.1806], ["N", 0.3333, 0.6667, 0.1806], ["N", 0.3333, 0.1667, 0.1806], ["N", 0.5, 0.5, 0.1806], ["N", 0.6667, 0.8333, 0.1806], ["N", 0.5, 0.0, 0.1806], ["N", 0.6667, 0.3333, 0.1806], ["N", 0.8333, 0.6667, 0.1806], ["N", 0.8333, 0.1667, 0.1806], ["Ga", 0.0, 0.5, 0.2225], ["Ga", 0.1667, 0.8333, 0.2225], ["Ga", 0.0, 0.0, 0.2225], ["Ga", 0.1667, 0.3333, 0.2225], ["Ga", 0.3333, 0.6667, 0.2225], ["Ga", 0.3333, 0.1667, 0.2225], ["Ga", 0.5, 0.5, 0.2225], ["Ga", 0.6667, 0.8333, 0.2225], ["Ga", 0.5, 0.0, 0.2225], ["Ga", 0.6667, 0.3333, 0.2225], ["Ga", 0.8333, 0.6667, 0.2225], ["Ga", 0.8333, 0.1667, 0.2225], ["N", 0.1667, 0.6667, 0.2362], ["N", 0.3333, 1.0, 0.2362], ["N", 0.1667, 0.1667, 0.2362], ["N", 0.3333, 0.5, 0.2362], ["N", 0.5, 0.8333, 0.2362], ["N", 0.5, 0.3333, 0.2362], ["N", 0.6667, 0.6667, 0.2362], ["N", 0.8333, 1.0, 0.2362], ["N", 0.6667, 0.1667, 0.2362], ["N", 0.8333, 0.5, 0.2362], ["N", 0.0, 0.8333, 0.2362], ["N", 1.0, 0.3333, 0.2362], ["H", 0.3333, 1.0, 0.2581], ["H", 0.1667, 0.1667, 0.2581], ["H", 0.3333, 0.5, 0.2581], ["H", 0.5, 0.8333, 0.2581], ["H", 0.6667, 0.6667, 0.2581], ["H", 0.6667, 0.1667, 0.2581], ["H", 0.8333, 0.5, 0.2581], ["H", 0.0, 0.8333, 0.2581], ["H", 1.0, 0.3333, 0.2581], ["O", 0.9675, 0.3163, 0.7917], ["Sc", 0.9242, 0.9393, 0.7183], ["Sc", 0.1634, 0.6667, 0.934], ["O", 0.1451, 0.8208, 0.6408], ["O", 0.6583, 0.1392, 0.6884], ["O", 0.1853, 0.6475, 0.7848], ["O", 0.8525, 0.0374, 0.6925], ["O", 0.9457, 0.3313, 0.8595], ["O", 0.8182, 0.3156, 0.9105], ["O", 0.0518, 0.3284, 0.7368], ["O", 0.7086, 0.2424, 0.7406], ["Sc", 0.4126, 0.0137, 0.8813], ["O", 0.8469, 0.8649, 0.9118], ["Y", 0.6801, 0.8878, 0.7753], ["O", 0.0104, 0.7715, 0.7667], ["O", 0.1423, 0.9767, 0.9104], ["O", 0.1078, 0.1578, 0.8553], ["O", 0.0993, 0.0691, 0.7434], ["O", 0.3356, 0.6923, 0.959], ["Sc", 0.108, 0.3215, 0.877], ["Sc", 0.6608, 0.9692, 0.6696], ["O", 0.7599, 0.7879, 0.7399], ["O", 0.15, 0.8235, 0.9607], ["O", 0.9818, 0.4978, 0.6411], ["Sc", 0.9345, 0.4971, 0.8861], ["Y", 0.474, 0.0492, 0.8141], ["O", 0.3329, 0.4952, 0.704], ["Y", 0.7035, 0.503, 0.9318], ["O", 0.3362, 0.8482, 0.9112], ["Sc", 0.2684, 0.0938, 0.7166], ["O", 0.1206, 0.4963, 0.9048], ["O", 0.8148, 0.011, 0.8651], ["O", 0.3223, 0.1943, 0.9615], ["Sc", 0.1547, 0.7295, 0.7512], ["O", 0.5104, 0.6602, 0.777], ["O", 0.8348, 0.6596, 0.6411], ["Sc", 0.6589, 0.4014, 0.7173], ["Y", 0.3158, 0.0195, 0.9405], ["O", 0.8389, 0.1787, 0.9607], ["O", 0.554, 0.8573, 0.7107], ["O", 0.3237, 0.9987, 0.688], ["O", 0.3291, 0.0613, 0.8479], ["O", 0.462, 0.2571, 0.7046], ["O", 0.6412, 0.2544, 0.8043], ["Sc", 0.1564, 0.9873, 0.6607], ["O", 0.1644, 0.3429, 0.96], ["O", 0.73, 0.5585, 0.8091], ["O", 0.0114, 0.8585, 0.6929], ["O", 0.4951, 0.1544, 0.9116], ["Sc", 0.1421, 0.4671, 0.7072], ["O", 0.9789, 0.9787, 0.9615], ["Sc", 0.4905, 0.1312, 0.6632], ["O", 0.6772, 0.0207, 0.9138], ["Sc", 0.8336, 0.0045, 0.94], ["Sc", 0.0006, 0.341, 0.9373], ["O", 0.6619, 0.8195, 0.6429], ["O", 0.5276, 0.7251, 0.9049], ["O", 0.5155, 0.9868, 0.6416], ["Sc", 0.7648, 0.1513, 0.8768], ["O", 0.5483, 0.6654, 0.8508], ["O", 0.0258, 0.5038, 0.9607], ["Sc", 0.4347, 0.5697, 0.8162], ["Sc", 0.8499, 0.2046, 0.7181], ["Sc", 0.1452, 0.9819, 0.7758], ["O", 0.5722, 0.0521, 0.8568], ["Y", 0.0698, 0.5004, 0.8194], ["O", 0.313, 0.4, 0.8972], ["O", 0.508, 0.4875, 0.9563], ["O", 0.6074, 0.5515, 0.6954], ["O", 0.6479, 0.2985, 0.6401], ["O", 0.6629, 0.8626, 0.9613], ["O", 0.1713, 0.1557, 0.6871], ["O", 0.3352, 0.1143, 0.7929], ["O", 0.1226, 0.6353, 0.7123], ["O", 0.2793, 0.9477, 0.7455], ["Sc", 0.9827, 0.8184, 0.9367], ["O", 0.9977, 0.1797, 0.9086], ["Sc", 0.805, 0.6864, 0.7736], ["Y", 0.3642, 0.362, 0.6725], ["O", 0.8293, 0.8442, 0.7976], ["Sc", 0.3233, 0.3519, 0.9394], ["Sc", 0.5789, 0.3868, 0.7928], ["O", 0.9879, 0.654, 0.9158], ["Sc", 0.3827, 0.5858, 0.8803], ["O", 0.6461, 0.4879, 0.7543], ["Sc", 0.0113, 0.1714, 0.6624], ["Sc", 0.0144, 0.0092, 0.8866], ["Sc", 0.8249, 0.6366, 0.8476], ["Sc", 0.2675, 0.1827, 0.8277], ["O", 0.8313, 0.1535, 0.6409], ["O", 0.8425, 0.0827, 0.7516], ["O", 0.5528, 0.9959, 0.7732], ["Sc", 0.7613, 0.1974, 0.7825], ["O", 0.1836, 0.3321, 0.6422], ["Y", 0.5065, 0.0158, 0.7286], ["O", 0.7699, 0.0496, 0.8082], ["O", 0.5008, 0.0101, 0.9608], ["O", 0.341, 0.1597, 0.6411], ["Y", 0.9998, 0.6618, 0.6738], ["Sc", 0.7017, 0.8173, 0.8796], ["Sc", 0.9051, 0.0008, 0.8268], ["O", 0.0891, 0.1029, 0.8005], ["O", 0.257, 0.5119, 0.8424], ["Sc", 0.6703, 0.6492, 0.6581], ["O", 0.6741, 0.3376, 0.9606], ["O", 0.9786, 0.3197, 0.6846], ["Sc", 0.0323, 0.2038, 0.7686], ["O", 0.4139, 0.3813, 0.8141], ["O", 0.0152, 0.0178, 0.6388], ["O", 0.5028, 0.5017, 0.6389], ["O", 0.7534, 0.528, 0.8837], ["O", 0.8915, 0.8395, 0.8561], ["Sc", 0.5007, 0.8399, 0.9357], ["Y", 0.5285, 0.6437, 0.7273], ["Sc", 0.8242, 0.3314, 0.6609], ["O", 0.8255, 0.6656, 0.9608], ["O", 0.8208, 0.4618, 0.6914], ["O", 0.9794, 0.596, 0.8467], ["Sc", 0.6606, 0.1765, 0.9372]]}, "definitions": "The barrier for holes is the channel's valence edge less the insulator's, and that for electrons is the insulator's conduction edge less the channel's. By our own rule, the glass's valence edge passes over one filled level for every 20 anions, which in oxides usually puts it 0.2 to 0.7 eV under the highest, and with nitrogen can put it further. Its conduction edge passes over up to as many empty levels that are spread over fewer than ten atoms.", "run_times": ["r²SCAN and HSE06 on the channel's crystal (4 atoms): 11 s on 16 vCPUs (Intel Xeon).", "melt, quench and vibrations of the glass with PET-MAD, 6 runs (100 atoms): 1,062 to 2,041 s each on 4 vCPUs (AMD EPYC, Intel Xeon).", "r²SCAN relaxation of the glass in the DFT code, 6 runs (100 atoms): 71 to 405 s each on 16 vCPUs (AMD EPYC, Intel Xeon).", "levels of the glass in the DFT code, once with HSE06 and twice with dielectric-dependent PBE0, 6 runs (100 atoms): 217 to 459 s each on 16 vCPUs (AMD EPYC, Intel Xeon).", "melt and quench of the insulator on the channel with PET-MAD, 10 runs (287 atoms): 608 to 1,584 s each on 16 vCPUs (AMD EPYC, Intel Xeon).", "r²SCAN relaxation of the stack in the DFT code, 10 runs (377 atoms): 322 to 886 s each on 16 vCPUs (AMD EPYC, Intel Xeon)."]}